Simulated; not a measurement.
{"formula": "Ba2MgPuO6", "space_group": "Fm-3m", "property": "effective masses", "method": {"name": "r²SCAN without spin–orbit coupling or phonons, as the bare bands' conductivity masses, averaged over each edge's carriers at 300 K", "program": "The DFT code and BoltzTraP2 26.3.1"}, "notes": ["The distance to the next band is the least at one k-point, among the states within 0.1 eV of the edge.", "The masses are averaged over magnetic domains.", "The moments are held in their order, which a real crystal may have lost at 300 K. Another order, even of nearly the same energy, can halve or double a heavy mass.", "In reality an actinide's 5f bands are much changed by spin–orbit coupling and by correlation, which are left out, so the figures for any edge that is made of them are only a rough guide.", "The remaining notes are on the crystal's structure and ground state.", "A partly filled 5f shell has several states in r²SCAN, and a calculation can end in one that is up to 0.1 eV per atom above the lowest, with another gap and another ranking of the magnetic orders.", "r²SCAN puts the filled 5f levels of plutonium too high and the empty ones too low, so the real gap may be much wider than r²SCAN's, as it was by 1.5 to 2 eV in our tests of three dioxides.", "With spin–orbit coupling a gap in r²SCAN is usually too narrow, so it needn't be nearer the real one than the gap without.", "r²SCAN can choose the wrong magnetic order, or give one to a crystal that really has none."], "caution": "Some of these results are doubtful; see the notes after them.", "values": {"electron_mass_mₑ": 27, "electron_density_of_states_mass_mₑ": 22, "effective_density_of_conduction_states_at_300_K_per_cm3": 2.5e+21, "distance_to_the_next_conduction_band_of_its_spin_eV": 0.0, "hole_mass_mₑ": 3.6, "hole_density_of_states_mass_mₑ": 4.1, "effective_density_of_valence_states_at_300_K_per_cm3": 2.1e+20, "distance_to_the_next_valence_band_of_its_spin_eV": 1.04}, "structure": {"cell": {"a": 8.344}, "sites": [["Ba", "8c", 0.25, 0.25, 0.25], ["Mg", "4a", 0, 0, 0], ["Pu", "4b", 0.5, 0.5, 0.5], ["O", "24e", 0.2528, 0, 0]], "relaxed_in": "r²SCAN", "starting_structure": "a calculated one from the Alexandria database"}, "ground_state": {"method": "r²SCAN", "program": "dft", "energy_above_hull_meV_per_atom": 0, "magnetic_order": "antiferromagnetic", "kind_of_order_is_decided_in_this_method": false}, "notes_on_the_results": {"notes": ["HSE06 puts a band edge in another valley, so the masses may differ from these.", "The gap of these bands, 0.75 eV, is well under HSE06's, 2.72, so their edges may be other states than the real ones, or have other shapes.", "The magnetic cell is twice as large as the crystal's primitive cell. That folds the bands, so the next band can be the same one, brought from another wavevector.", "The remaining notes are on the crystal's structure and ground state.", "The ground state's moments on plutonium are the spins alone, without the orbital moments that spin–orbit coupling brings. The real moments on plutonium, and their order, may be quite different, or they may vanish.", "The magnetic order is undecided, since the lowest states are too close to rank with confidence.", "In its magnetic order, a distortion strains the crystal by up to 0.4%, which is averaged out in the structure that is given."], "on_the_method": {"known_error": "We have no test on magnets or on bands as narrow as its electrons' and holes', whose masses depend strongly on the functional, and whose real carriers often hop as small polarons."}}, "run_times": {"this_property": ["r²SCAN single point with band energies, 5 runs (20 atoms, 196 k-points, spin-polarised): from 31 s (bands at 28 k-points) to 66 s (bands at 320 k-points) on 16 vCPUs (AMD EPYC), summing to 4.0 min.", "BoltzTraP2, band interpolation and Boltzmann transport (20 atoms, 8 bands, 86 irreducible k-points): 4 s on 4 vCPUs (Intel Xeon).", "Together these used 65 vCPU-minutes."]}}